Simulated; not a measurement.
{"step": "H in the O vacancy + H on a nearby anion → the vacancy + H₂, in a cell of charge +2", "site": "a vacancy of O", "place": "6.4 Å into the amorphous InGaZnO₄ from interface 2, amorphous InGaZnO₄ over amorphous SiO₂", "stack": "amorphous SiO₂ on amorphous InGaZnO₄ (model 2)", "series": ["the reactions of one O vacancy (at O65, a vacancy of O) in a stack of amorphous SiO₂ on amorphous InGaZnO₄ (model 2), by the reagent", "the step H in the O vacancy + H on a nearby anion → the vacancy + H₂, in a cell of charge +2, at the O vacancy of amorphous InGaZnO₄ in a stack of amorphous SiO₂ on amorphous InGaZnO₄ (model 2), by its depth at interface 2, amorphous InGaZnO₄ over amorphous SiO₂"], "model": "The clean cell has 245 atoms and is 11.0 × 11.0 Å in the plane. It repeats 14 Å of amorphous InGaZnO₄ and 13 Å of amorphous SiO₂, with no vacuum. The periodic stack has 14 Å of amorphous InGaZnO₄ and 13 Å of amorphous SiO₂, with two abrupt interfaces and no hydrogen. Both glasses were melted and quenched together, with walls to keep their cations from mixing, on the learned potential NEP89, and then annealed on the learned potential PET-MAD, while a restraint kept the layers from polarising along the normal. This one was chosen from 8 that r²SCAN relaxed, by their energies, gaps, built-in fields and odd coordinations. r²SCAN aged it by keeping whichever of 280 local disturbances lowered it, and relaxed its atoms and its period at a fixed area. It is one model of many possible local structures.", "method": "Plane-wave PAW DFT in our DFT code, with waves that fade out about a cutoff of 510 eV and end at 561, the one k-point (¼, ¼, ¼) and 0.01 eV of Gaussian smearing. A model of springs sketched routes for this step, with its possible partners and the sides from which they meet. A learned potential followed those, and proposed 4 routes. The meta-GGA r²SCAN took a single point at each one's top, and relaxed the ends of each, with all atoms free in a fixed lattice. It ran a climbing-image nudged elastic band of five inner images on 2 of them, and the one with about the lowest top is given, with a preference for the named bonds and for low ends. The screened hybrid HSE06 then relaxed that route's ends and band again. The values in the double range-separated hybrid HISS are single points on HSE06's structures. A charge's periodic images are removed by this study's own solution of Komsa and Pasquarello's model for layered dielectrics. A band edge is the bulk's in the same functional, lined up by the potential in its layer. Every functional's start, top and end were solved with a search for lower electronic states. This is one step at one site of one model, and another mechanism can be lower. The energies have no vibrations, tunnelling or temperature.", "known_errors": "Against 10 measured activation energies of H₂'s reaction with dangling bonds and of the H's loss, with zero-point terms, HSE06 was 0.35 eV off on average (16% of their size). That missed our marks, but beat predicting no change between like cases. The others' mean misses were: HISS 0.36 eV (17%), r²SCAN 0.39 eV (18%). At the Si and Ge of a channel, its barriers counted from H₂ in the gas were on average 0.33 eV too low (21%), and its energies to free an H atom 0.48 eV too high (18%). Some of the measured barriers count from H₂ dissolved in the oxide, which could move that first error by 0.1 eV (6%) either way. Those are all in Si, SiGe, SiC or SiO₂, and no other material's, passivant's or step's energy was checked. In 162 cases drawn at random, a wider search from another seed found a top over 0.1 eV lower in r²SCAN for 11, by up to 1.05 eV (65% of its barrier). In 124 cases, VASP's r²SCAN barrier on the same structures differed by 0.01 eV on average (0.9%).", "notes": ["In r²SCAN the program warned that an end may lie above its minimum, which would make the barrier from it too low.", "The two paths differ in whether Ga8–O238, In40–O214, Ga11–O119, In27–O63 and Zn46–O88 change, so some of the functionals' spread may come from that."], "conventions": "The reaction energy is the end's less the start's. Each is this route's own local minimum, with the reactants or the products side by side, and their lowest form can lie well under it. Atoms keep their numbers in the clean stack, but for added ones and the site's own H, which follow those, and z runs across the layers. Each near atom is given in one periodic image, so a bond may cross the cell's edge. An IAO charge is an atom's charge in our DFT code's intrinsic atomic orbitals. This thin cell's gap is wider than the bulk's, so it can hold a carrier on atoms that it would leave in a thick layer.", "bonds_in_HSE06": {"broken": ["Ga3–H246", "Ga8–O238", "Ga12–O80", "Ga13–O71", "In40–O214", "Zn55–O133", "Zn59–O86", "Zn60–O66", "Zn60–H246", "O66–H247"], "formed": ["Ga2–O133", "Ga11–O119", "Ga13–O66", "In24–O212", "In27–O63", "Zn46–O88", "Zn55–O80", "H246–H247"]}, "barrier_eV": {"HSE06": 1.35, "HISS": 1.37, "r²SCAN": 1.19}, "reverse_barrier_eV": {"HSE06": 0.43, "HISS": 0.53, "r²SCAN": 0.41}, "reaction_energy_eV": {"HSE06": 0.91, "HISS": 0.83, "r²SCAN": 0.78}, "agreement_of_the_functionals": {"spread_of_the_barrier": "0.18 eV, or 13% of HSE06's barrier", "all_give_the_reaction_energy_one_sign": true}, "paths": {"HSE06": {"distance_along_it_angstrom": [0.0, 1.48, 2.61, 3.67, 4.93, 6.15, 7.45], "uncorrected_energy_eV": [0.0, -0.01, 0.53, 0.78, 1.37, 1.09, 0.94], "lengths_angstrom": {"Ga2–O133": [2.85, 2.07, 2.08, 2.04, 2.05, 2.06, 2.07], "Ga3–H246": [1.84, 1.92, 2.4, 2.64, 2.84, 2.6, 2.86], "Ga8–O238": [2.13, 2.18, 2.3, 2.34, 2.26, 2.36, 2.51], "Ga10–H246": [2.5, 2.64, 2.13, 1.92, 2.39, 2.49, 2.28], "Ga11–O119": [2.48, 2.21, 2.17, 2.1, 2.09, 2.08, 2.08], "Ga12–O80": [2.02, 2.83, 2.91, 2.97, 3.07, 3.08, 3.12], "Ga13–O66": [3.38, 3.38, 2.85, 2.07, 1.96, 1.89, 1.91], "Ga13–O71": [1.94, 1.95, 1.99, 2.69, 3.08, 3.17, 3.15], "In24–O212": [2.92, 2.56, 2.51, 2.49, 2.48, 2.46, 2.45], "In27–O63": [2.87, 2.89, 2.67, 2.64, 2.6, 2.49, 2.43], "In38–H246": [2.08, 1.99, 2.48, 2.86, 2.9, 2.49, 2.38], "In40–O214": [2.36, 2.47, 2.63, 2.66, 2.64, 2.67, 2.78], "Zn46–O88": [2.53, 2.31, 2.27, 2.26, 2.26, 2.26, 2.23], "Zn55–O80": [2.69, 2.02, 2.05, 2.04, 2.02, 2.03, 2.02], "Zn55–O133": [2.08, 2.8, 2.8, 2.86, 3.03, 3.02, 3.09], "Zn59–O86": [2.22, 2.6, 2.84, 2.96, 2.99, 3.02, 3.03], "Zn60–O66": [2.2, 2.23, 2.85, 3.09, 3.13, 3.2, 2.72], "Zn60–H246": [1.89, 1.78, 1.64, 1.68, 1.71, 2.12, 2.26], "O66–H247": [1.02, 1.0, 0.97, 0.96, 1.29, 2.13, 2.46], "O133–H247": [3.71, 3.78, 3.88, 3.8, 2.91, 2.71, 2.84], "H246–H247": [3.1, 3.12, 2.6, 1.93, 0.94, 0.75, 0.75]}}, "r²SCAN": {"distance_along_it_angstrom": [0.0, 1.3, 2.34, 3.44, 4.72, 5.96, 7.19], "uncorrected_energy_eV": [0.0, -0.02, 0.42, 0.65, 1.22, 0.94, 0.81], "lengths_angstrom": {"Ga2–O133": [2.77, 2.07, 2.1, 2.06, 2.06, 2.07, 2.08], "Ga3–H246": [1.8, 1.87, 2.36, 2.66, 2.86, 2.59, 2.81], "Ga10–H246": [2.52, 2.63, 2.2, 1.92, 2.4, 2.52, 2.3], "Ga12–O80": [2.04, 2.77, 2.88, 2.93, 3.02, 3.03, 3.07], "Ga13–O66": [3.35, 3.36, 2.89, 2.08, 1.96, 1.89, 1.91], "Ga13–O71": [1.94, 1.96, 1.99, 2.64, 3.05, 3.15, 3.13], "In24–O212": [2.85, 2.54, 2.51, 2.49, 2.47, 2.45, 2.45], "In38–H246": [2.12, 2.06, 2.42, 2.88, 2.93, 2.5, 2.41], "Zn55–O80": [2.64, 2.03, 2.06, 2.06, 2.03, 2.04, 2.03], "Zn55–O133": [2.09, 2.73, 2.73, 2.79, 2.96, 2.93, 3.0], "Zn59–O86": [2.23, 2.55, 2.8, 2.95, 2.98, 3.01, 3.02], "Zn60–O66": [2.19, 2.21, 2.79, 3.08, 3.14, 3.21, 2.72], "Zn60–H246": [1.87, 1.77, 1.63, 1.66, 1.7, 2.13, 2.22], "O66–H247": [1.02, 1.01, 0.98, 0.97, 1.29, 2.14, 2.46], "O133–H247": [3.75, 3.79, 3.89, 3.84, 2.96, 2.73, 2.84], "H246–H247": [3.11, 3.1, 2.67, 1.95, 0.95, 0.75, 0.75]}}}, "hydrogen's_vibrations_in_r²SCAN": {"moving_atoms_with_all_others_held": ["H246", "H247"], "harmonic_modes_per_cm": {"start": [882, 1068, 1094, 1218, 1254, 2558], "top": ["540i", 338, 1144, 1164, 1616, 1862], "end": [398, 443, 573, 591, 834, 4219]}, "zero_point_energy_to_add_eV": {"barrier": {"H": -0.121, "D": -0.086}, "reverse_barrier": {"H": -0.058, "D": -0.041}, "reaction_energy": {"H": -0.063, "D": -0.045}}}, "rates": {"about": "Estimates as (kT/h) exp(−barrier/kT), with any zero-point term above, and with no entropy or tunnelling. They are for atoms that already lie as at that end, so the supply of a reactant isn't in them. A barrier under 0.15 eV has none, nor has a path with no top between its ends, or an end that is held or that lies over a dip. The isotope ratio is from the harmonic partition functions of the modes above. An error of 0.1 eV is a factor of 18 at 125 °C, and of 6 at 400 °C.", "forward at 125 °C": {"log10_per_second": {"HSE06": -2.6, "HISS": -2.9, "r²SCAN": -0.6}, "spread_in_decades": 2.3, "rate_over_that_with_D_for_every_moving_H": 2.6}, "forward at 400 °C": {"log10_per_second": {"HSE06": 3.9, "HISS": 3.8, "r²SCAN": 5.1}, "spread_in_decades": 1.3, "rate_over_that_with_D_for_every_moving_H": 1.9}, "reverse at 125 °C": {"log10_per_second": {"HSE06": 8.2, "HISS": 6.9, "r²SCAN": 8.5}, "spread_in_decades": 1.6, "rate_over_that_with_D_for_every_moving_H": 2.4}, "reverse at 400 °C": {"log10_per_second": {"HSE06": 10.4, "HISS": 9.6, "r²SCAN": 10.5}, "spread_in_decades": 0.9, "rate_over_that_with_D_for_every_moving_H": 2.1}}, "electrons_in_HSE06": {"gap of amorphous InGaZnO₄, eV": 2.62, "start": {"iao_charges": {"H246": -0.31, "H247": 0.37, "Ga10": 1.09, "Ga3": 0.95, "Zn60": 1.51, "In38": 1.13, "O133": -0.9}}, "top": {"iao_charges": {"H246": -0.27, "H247": 0.19, "Ga10": 1.1, "Ga3": 1.05, "Zn60": 1.49, "In38": 1.19, "O133": -0.78}}, "end": {"iao_charges": {"H246": -0.02, "H247": 0.07, "Ga10": 1.07, "Ga3": 1.05, "Zn60": 1.49, "In38": 1.19, "O133": -0.78}}}, "ends_in_HSE06": {"start": [{"atom": "H246", "bonds_angstrom": {"Ga3": 1.841, "Zn60": 1.888, "In38": 2.075}, "bond_angles_degrees": [99.1, 99.9, 131.7]}, {"atom": "H247", "bonds_angstrom": {"O66": 1.015}}, {"atom": "Ga10", "bonds_angstrom": {"O178": 1.843, "O133": 1.853, "O66": 1.854, "O231": 1.929}, "bond_angles_degrees": [92.1, 97.6, 108.8, 108.8, 113.3, 128.6]}, {"atom": "Ga3", "bonds_angstrom": {"O133": 1.839, "H246": 1.841, "O109": 1.859, "O127": 1.881, "O80": 1.929}}, {"atom": "Zn60", "bonds_angstrom": {"H246": 1.888, "O107": 1.923, "O238": 2.007, "O96": 2.057, "O66": 2.202}}, {"atom": "In38", "bonds_angstrom": {"O85": 2.06, "H246": 2.075, "O109": 2.165, "O71": 2.179, "O84": 2.185, "O96": 2.213}}, {"atom": "O133", "bonds_angstrom": {"Ga3": 1.839, "Ga10": 1.853, "Zn55": 2.083}, "bond_angles_degrees": [96.6, 110.9, 112.8]}], "end": [{"atom": "H246", "bonds_angstrom": {"H247": 0.752}}, {"atom": "H247", "bonds_angstrom": {"H246": 0.752}}, {"atom": "Ga10", "bonds_angstrom": {"O66": 1.831, "O178": 1.832, "O133": 1.849, "O231": 1.947}, "bond_angles_degrees": [83.4, 92.5, 109.1, 115.8, 117.3, 128.8]}, {"atom": "Ga3", "bonds_angstrom": {"O80": 1.806, "O133": 1.82, "O109": 1.823, "O127": 1.87}, "bond_angles_degrees": [92.7, 102.5, 106.7, 111.0, 121.2, 123.3]}, {"atom": "Zn60", "bonds_angstrom": {"O107": 1.85, "O238": 1.906, "O96": 2.036}, "bond_angles_degrees": [96.6, 99.1, 146.9]}, {"atom": "In38", "bonds_angstrom": {"O71": 2.061, "O85": 2.086, "O84": 2.163, "O109": 2.179, "O96": 2.188}}, {"atom": "O133", "bonds_angstrom": {"Ga3": 1.82, "Ga10": 1.849, "Ga2": 2.072}, "bond_angles_degrees": [102.4, 114.2, 140.5]}]}, "near_atoms_in_HSE06_angstrom": {"start": {"H247": [-1.26, 0.33, 0.22], "H246": [1.82, 0.63, 0.34], "O66": [-0.49, 0.2, -0.42], "Zn60": [0.83, -0.82, 1.02], "Ga10": [0.1, 1.86, -0.99], "O238": [0.74, -2.56, 0.01], "Zn49": [-0.71, -1.05, -2.13], "Ga13": [-3.81, 0.04, 0.18], "O133": [1.23, 3.05, -0.13], "O107": [-0.02, -0.46, 2.71], "O89": [-2.39, 0.48, 1.28], "O70": [1.09, -1.38, -2.77], "O231": [1.15, 1.63, -2.6], "O96": [2.65, -1.24, 1.89], "O230": [-1.39, 3.14, 0.69], "Ga3": [2.32, 2.23, 1.1], "Zn48": [-2.14, -1.07, 2.5], "O63": [-3.37, -1.76, 0.03], "In27": [-1.1, -3.5, 0.27], "O127": [1.63, 1.76, 2.78], "O178": [-1.19, 2.82, -1.9], "In38": [3.68, -0.28, 0.18], "Ga8": [1.86, -2.76, -1.79], "O105": [-1.08, -2.89, 2.32], "O85": [3.18, -2.14, -0.56], "O84": [3.52, 0.62, -1.81], "Ga15": [-2.44, 2.33, 1.92], "Zn57": [2.43, -3.16, 1.06], "Ga2": [2.88, 2.56, -2.4], "O109": [4.1, 1.72, 0.89], "Zn55": [0.17, 4.22, 1.23], "O80": [2.7, 3.85, 2.08], "In21": [0.14, 3.2, -3.73], "O119": [-4.25, 2.34, 1.6], "O225": [1.84, 4.2, -2.81], "Ga12": [3.14, 2.6, 3.61], "O179": [-0.4, 5.48, -0.26], "O71": [-5.39, -0.46, 1.17], "O88": [2.82, -4.95, -0.1], "Zn51": [1.41, 5.32, -1.2], "O86": [3.8, 0.77, 4.05], "O214": [2.83, -4.45, 2.59], "Zn46": [4.58, -3.44, -1.12], "Zn59": [5.43, 1.23, 2.62], "In40": [1.43, 5.44, 4.12], "Ga11": [-4.88, 4.27, 3.02], "In24": [4.05, 4.58, 6.2], "O212": [-5.33, -5.21, 4.08]}, "top, those over 0.1 Å from the start": {"H247": [0.0, 0.0, 0.0], "H246": [0.87, 0.14, 0.34], "O66": [-1.0, 0.21, -0.78], "Zn60": [0.73, -1.19, 1.41], "Ga10": [0.0, 1.72, -1.23], "O238": [0.7, -2.65, 0.08], "Zn49": [-0.76, -1.09, -2.42], "Ga13": [-2.86, 0.11, -0.15], "O133": [1.55, 2.41, -0.52], "O107": [-0.04, -0.44, 2.96], "O89": [-2.51, 0.6, 1.58], "O231": [1.0, 1.53, -2.84], "O230": [-1.22, 3.19, 0.73], "Ga3": [2.41, 2.4, 1.09], "Zn48": [-2.2, -1.02, 2.63], "O63": [-3.15, -1.7, 0.07], "In27": [-1.2, -3.41, 0.26], "O127": [1.74, 1.76, 2.71], "O105": [-1.07, -2.8, 2.36], "O84": [3.47, 0.55, -1.75], "Ga15": [-2.35, 2.45, 1.97], "Ga2": [2.76, 2.46, -2.17], "Zn55": [0.23, 4.42, 1.32], "O80": [2.21, 4.12, 1.61], "O119": [-4.2, 2.63, 1.68], "Ga12": [3.14, 2.26, 3.86], "O71": [-5.5, -0.46, 1.32], "O88": [2.96, -4.84, -0.27], "O86": [3.56, 0.59, 4.5], "Zn59": [5.63, 1.16, 2.43], "In40": [1.29, 5.4, 4.28], "Ga11": [-4.92, 4.11, 2.96], "In24": [4.11, 4.58, 6.07], "O212": [-5.5, -5.47, 4.25]}, "end, those over 0.1 Å from the start": {"H247": [1.44, -0.52, -0.62], "H246": [1.54, 0.17, -0.33], "O66": [-0.93, 0.14, -0.63], "Zn60": [0.58, -1.05, 1.3], "Ga10": [-0.01, 1.64, -1.13], "O238": [0.61, -2.54, 0.12], "Zn49": [-0.71, -1.09, -2.29], "Ga13": [-2.77, 0.1, -0.13], "O133": [1.57, 2.31, -0.45], "O107": [-0.1, -0.32, 2.86], "O89": [-2.61, 0.63, 1.62], "O231": [1.02, 1.49, -2.78], "O96": [2.53, -1.04, 1.87], "O230": [-1.22, 3.2, 0.76], "Ga3": [2.48, 2.45, 1.12], "Zn48": [-2.26, -0.98, 2.66], "O63": [-3.08, -1.72, 0.15], "In27": [-1.28, -3.34, 0.3], "O127": [1.73, 1.83, 2.72], "In38": [3.79, -0.35, 0.22], "Ga8": [1.98, -2.78, -1.98], "O105": [-1.13, -2.76, 2.41], "O84": [3.56, 0.53, -1.74], "Ga15": [-2.38, 2.47, 1.98], "Zn57": [2.34, -3.1, 0.99], "Ga2": [2.77, 2.43, -2.14], "Zn55": [0.24, 4.45, 1.34], "O80": [2.23, 4.18, 1.57], "O119": [-4.22, 2.69, 1.7], "Ga12": [3.12, 2.3, 3.9], "O71": [-5.49, -0.47, 1.35], "O88": [2.95, -4.81, -0.32], "O86": [3.52, 0.61, 4.51], "O214": [2.83, -4.32, 2.46], "Zn59": [5.63, 1.19, 2.41], "In40": [1.22, 5.42, 4.33], "Ga11": [-4.96, 4.15, 2.98], "In24": [4.07, 4.62, 6.07], "O212": [-5.58, -5.44, 4.27]}}, "other_routes_in_r²SCAN": ["Its top lies 0.37 eV over the given one's."], "run_times": ["r²SCAN relaxation in our DFT code (245 atoms): 64 s on 16 vCPUs (AMD EPYC).", "r²SCAN single point with a search for lower states in our DFT code, 4 runs (245 to 246 atoms): 119 to 173 s each on 16 vCPUs (AMD EPYC, Intel Xeon).", "sketches of the reaction's routes from a model of springs: 5 s on 2 vCPUs (AMD EPYC).", "searches for saddles and their ends with a learned potential, and not DFT (246 atoms): 74 s on one shared H100.", "r²SCAN single point in our DFT code, 4 runs (246 atoms): 46 to 104 s each on 16 vCPUs (AMD EPYC, Intel Xeon).", "r²SCAN relaxation of a reaction's end in our DFT code, 8 runs (246 atoms): 108 to 462 s each on 16 vCPUs (AMD EPYC, Intel Xeon).", "r²SCAN elastic band in our DFT code, 2 runs (246 atoms): 798 to 1,227 s each on 16 vCPUs (AMD EPYC).", "HSE06 relaxation in our DFT code (245 atoms): 499 s on 16 vCPUs (AMD EPYC).", "HSE06 single point with a search for lower states in our DFT code, 4 runs (245 to 246 atoms): 34 to 38 s each on one H200.", "HSE06 relaxation of a reaction's end in our DFT code, 2 runs (246 atoms): 15 to 17 s each on one H200.", "HSE06 elastic band in our DFT code (246 atoms): 133 s on one H200.", "HISS single point with a search for lower states in our DFT code, 4 runs (245 to 246 atoms): 51 to 65 s each on one H200.", "r²SCAN displacements of hydrogen in our DFT code, 3 runs (246 atoms): 255 to 444 s each on 16 vCPUs (AMD EPYC, Intel Xeon)."]}